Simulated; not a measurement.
{"formula": "Nb3Rh4In", "space_group": "Pmma", "property": "orbital make-up of the electronic states", "method": {"name": "r²SCAN, with Löwdin's projections of the states", "program": "our DFT code", "known_error": "In our tests on 61 crystals, our DFT code and VASP agreed within 0.05 eV on a centre and 1 point on a share nine times in ten, but another choice of orbitals often changes a share by 10 to 60% of itself, and typically moves a centre by 0.1 eV, or by 0.3 for an early metal's d and 0.7 for a metal's p."}, "notes": ["Our DFT code projects the states on free atoms' orbitals, made orthogonal by Löwdin's method, and our own script averages over energy, so counts and shares are approximate.", "A shell's centre is the mean energy of the middle 80% of its filled states, over all its element's atoms, and its marks are the means around their 10% and 90% points. Its count includes its share of the bonds, so a formally empty shell has one too.", "Energies are from the Fermi level, and states are counted down to −12 eV, or −17 for Nb 4d, In 5s and In 5p. A shell may have gaps between its marks, so its centre is a mean and needn't be a level. Weight in a distant band can pull a mark far out, and the centre too.", "Densities of states are of both spins, and are converged to about 5%, except beside narrow peaks and in dips. Those at the Fermi level are averaged over about 0.1 eV, so beside a steep edge they take in its tail.", "The rest of the states lies in shells that aren't named, such as most elements' outer s, or in no orbital, as between the atoms. Most metals' empty p shells aren't projected on, so their neighbours' counts and shares take in part of that weight.", "These states are calculated without spin–orbit coupling, which would split In 5p."], "structure": {"cell": {"a": 9.161, "b": 5.77, "c": 4.809}, "sites": [["Nb", "2a", 0, 0, 0], ["Nb", "2e", 0.25, 0, 0.3855], ["Nb", "2f", 0.25, 0.5, 0.3953], ["Rh", "4h", 0, 0.2451, 0.5], ["Rh", "4k", 0.25, 0.2474, 0.8738], ["In", "2b", 0, 0.5, 0]], "relaxed_in": "r²SCAN", "starting_structure": "a calculated one from the Alexandria database"}, "values": {"filled_shells": {"Nb 4d": {"electrons_per_atom": 4.1, "centre_eV": -2.69, "lower_mark_eV": -5.0, "upper_mark_eV": -0.4}, "Rh 4d": {"electrons_per_atom": 8.2, "centre_eV": -3.03, "lower_mark_eV": -4.7, "upper_mark_eV": -1.2}, "In 5s": {"electrons_per_atom": 1.1, "centre_eV": -7.0, "lower_mark_eV": -8.2, "upper_mark_eV": -2.3}, "In 5p": {"electrons_per_atom": 2.3, "centre_eV": -3.58, "lower_mark_eV": -5.5, "upper_mark_eV": -0.9}}, "states_at_the_fermi_level_per_eV_per_atom": 0.68, "mean_states_per_eV_per_atom_in_ranges_from_the_fermi_level": {"−1.5 to 0 eV": 0.81, "−0.3 to 0 eV": 0.7, "0 to 0.3 eV": 0.67, "0 to 1.5 eV": 0.87}, "shares_at_the_fermi_level_percent": {"Nb 4d": 54, "Rh 4d": 31, "In 5p": 4, "the rest": 10}, "states_at_the_fermi_level_per_eV_per_atom_of_its_element": {"Nb 4d": 0.99, "Rh 4d": 0.42, "In 5s": 0.018, "In 5p": 0.25}}, "ground_state": {"method": "r²SCAN", "program": "our DFT code", "energy_above_hull_meV_per_atom": 50, "magnetic_order": "none"}, "notes_on_the_results": {"notes": ["Within 1.5 eV of the Fermi level the density of states, per eV and atom and averaged over about 0.1 eV, is highest (1.24) at +1.25 eV. Within 1.5 eV of the Fermi level it is lowest (0.62) at +0.40 eV."]}, "run_times": {"this_property": ["Our DFT code, r²SCAN single point with density of states (16 atoms, 192 k-points, 1,176-point k-mesh for the density of states): 94 s on 16 vCPUs (Intel Xeon)."]}}